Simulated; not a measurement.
{"formula": "Y6Zn5Ge", "space_group": "Cmmm", "property": "relaxed structure and formation energy", "method": {"name": "r²SCAN", "program": "dft", "known_error": "On alloys and other crystals with few anions or none in our tests, it missed measured formation enthalpies by 0.05 eV per atom and volumes by 1.5% on average. Its competing phases and elements may have used any of our builds. Put on one zero, their energies agreed within 0.13 meV per atom in nine of ten, but about one magnetic run in fifty ended in another state."}, "notes": ["A learned potential took the relaxation's first steps, and DFT finished it. No distortion of lower symmetry was looked for, except any that an order of spins or orbitals brings, so the crystal may be unstable against one.", "The hull is built from a list of measured and predicted phases of these elements, in the same method. Most of those were relaxed by a learned potential and then loosely by DFT, which in a few left the potential's cell as it was.", "In our tests the cohesive energies of 22 transition metals missed by 0.4 eV per atom on average, and a compound carries its elements' errors in proportion.", "The states at the Fermi level are averaged over about 0.1 eV.", "A label such as Y1 counts that element's sites, in the structure's order.", "The formation energy is relative to hcp Y (ferromagnetic in r²SCAN, unlike the real metal; the moments lower that metal by about 40 meV per Y atom), hcp Zn and diamond Ge.", "Our list of phases has no other structure of this formula, so none was compared."], "structure": {"cell": {"a": 5.021, "b": 15.191, "c": 7.093}, "sites": [["Y", "4k", 0, 0, 0.2532], ["Y", "8n", 0, 0.3344, 0.2485], ["Zn", "2b", 0.5, 0, 0], ["Zn", "4i", 0, 0.1672, 0], ["Zn", "4j", 0, 0.1783, 0.5], ["Ge", "2c", 0.5, 0, 0.5]], "relaxed_in": "r²SCAN", "before_relaxation": {"source": "a calculated one from the Alexandria database", "space_group": "Cmmm", "cell": {"a": 5.051, "b": 15.246, "c": 7.118}, "sites": [["Y", "4k", 0, 0, 0.2537], ["Y", "8n", 0, 0.3345, 0.2492], ["Zn", "2b", 0.5, 0, 0], ["Zn", "4i", 0, 0.167, 0], ["Zn", "4j", 0, 0.1769, 0.5], ["Ge", "2c", 0.5, 0, 0.5]]}}, "values": {"formation_energy_eV_per_atom": -0.472, "energy_above_hull_meV_per_atom": 45, "cohesive_energy_eV_per_atom": 3.47, "band_gap_eV": 0.0, "states_at_fermi_level_per_eV_per_atom": 0.8, "unenhanced_sommerfeld_coefficient_mJ_per_K2_per_mol_of_atoms": 1.89, "density_g_per_cm3": 5.73, "volume_Å3_per_atom": 22.54, "magnetic_order": "none", "dimensions_of_bonding": 3, "is_polar": false, "nearest_neighbours_Å": {"Y–Zn": 2.97, "Y–Ge": 3.06}, "neighbours": {"Y1": "2 Ge at 3.06 Å, 6 Zn (2 at 3.09, 2 at 3.11 and 2 at 3.22 Å) and 6 Y (1 at 3.50, 4 at 3.55 and 1 at 3.59 Å)", "Y2": "7 Zn (1 at 2.97, 3 at 3.07 and 3 at 3.09 Å), 1 Ge at 3.08 Å and 6 Y at 3.53 to 3.59 Å", "Zn1": "8 Y (4 at 3.07 and 4 at 3.09 Å)", "Zn2": "8 Y (4 at 3.07, 2 at 3.09 and 2 at 3.11 Å)", "Zn3": "8 Y (2 at 2.97, 4 at 3.09 and 2 at 3.22 Å) and 2 Zn at 3.32 Å", "Ge": "8 Y (4 at 3.06 and 4 at 3.08 Å) [cube]"}, "shortest_distances_of_other_pairs_Å": {"Zn–Ge": 3.55}, "lowest_mixture_of_other_formulas": [{"formula": "YZn", "space_group": "Pm-3m", "share_of_atoms": 0.611, "formation_energy_eV_per_atom": -0.385, "structure_is_from": "the Materials Project"}, {"formula": "Y5Ge3", "space_group": "P6_3/mcm", "share_of_atoms": 0.222, "formation_energy_eV_per_atom": -0.927, "structure_is_from": "the Materials Project"}, {"formula": "YZn2", "space_group": "Imma", "share_of_atoms": 0.167, "formation_energy_eV_per_atom": -0.453, "structure_is_by_analogy": true}], "energy_above_that_mixture_meV_per_atom": 45}, "notes_on_the_results": {"notes": ["No lower state came from starting with parallel or opposed spins."]}, "run_times": {"relaxation_and_ground_state": ["The learned potential PET-MAD, first guess at the structure, which DFT may not use (12 atoms): 15 s on 4 vCPUs (AMD EPYC).", "r²SCAN single point, 10 runs (12 atoms): from 11 s (160 k-points, light settings) to 56 s (48 k-points, spin-polarised) on 4 vCPUs (AMD EPYC), summing to 5.1 min.", "r²SCAN single point, 3 runs (spin-polarised, light settings): from 11 s (24 atoms, 80 k-points) to 15 s (12 atoms, 144 k-points) on 16 vCPUs (AMD EPYC), summing to 40 s.", "r²SCAN relaxation (12 atoms, 144 k-points, 4 steps): 10 s on 16 vCPUs (AMD EPYC).", "r²SCAN single point with band energies (12 atoms, 162 k-points, bands at 152 k-points): 13 s on 16 vCPUs (AMD EPYC).", "Together these used 38 vCPU-minutes."]}}